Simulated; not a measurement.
{"material": "amorphous SiO₂/largely crystalline HfO₂ with an oxide layer of 75% Ba and 25% Ta", "family": "dipole layers between amorphous silica and largely crystalline hafnia", "design": {"dopant": "Ta", "codopant": "Ba", "share": 75}, "added_cations_1e14_per_cm2": {"Ba": 5.44, "Ta": 1.81}, "method": "Learned potentials made this structure. NEP89 quenched the two films, and PET-MAD relaxed them, and then, with every mass set to 25 u, melted the middle of the stack at 5000 K, held it at 3200 K for 4.5 ps, cooled it to 1400 K in 9 ps and then to 100 K, and relaxed it. r²SCAN at 500 eV (PAW, Γ point, dipole correction) then relaxed it for up to 12 steps, towards 0.12 eV/Å. Atoms tagged 0 stayed where the potentials put them, and those tagged 2 moved as one body. The undoped stacks' and crystalline oxides' values were calculated beforehand in the DFT code, with the same PAW files. A threshold shift is the vacuum step of a blank, which is the same stack with a layer of HfO₂, less this stack's.", "check_against_measurements": "This method missed its check: for six elements, differences between mean shifts were 0.32 V off, where 0.25 was allowed and predicting no change gives 0.44. That supports a large change's direction, and not its size. The other quantities are unchecked. No measured shift was compared for Ba.", "limits": "There is no silicon channel, gate metal or fixed charge, and the layer was put at the interface by hand. The potentials have no explicit long-range electrostatics. PET-MAD's energies favour large dipoles more than r²SCAN's do, so it probably exaggerates differences between layers. The slab's free faces can set its gap. The melt's height is fixed by an assumed volume for each oxide, which the added thickness mostly repeats.", "note": "This is one small glass. Its step scatters from glass to glass by 0.6 to 1.2 V, depending on the layer, so only the mean of many is a prediction. A state's shares are as the DFT code divides it among the atoms, and another division would give other shares.", "zero_of_the_shifts": "The blank only adds HfO₂ to HfO₂, which should shift nothing, yet its vacuum step lies 0.26 ± 0.05 V from that of the stack with no layer, for an unknown cause. So the zero of these shifts is unsure by about that much, and those from the blank were mostly more negative than the measured ones.", "threshold_shift_of_all_cells_V": {"mean": -1.09, "standard_error": 0.079, "cells": 127, "mean_from_the_stack_with_no_layer": -0.825}, "r2SCAN": {"vacuum_step_hafnia_less_silica_eV": 0.841, "slab_gap_eV": 3.005, "highest_filled_state_shares": {"O": 0.95, "Si": 0.0, "Hf": 0.04, "Ba": 0.01, "Ta": 0.0}, "lowest_empty_state_shares": {"O": 0.68, "Si": 0.31, "Hf": 0.0, "Ba": 0.01, "Ta": 0.0}, "threshold_shift_V": -1.637, "largest_force_left_eV_per_angstrom": 0.093, "dopants": {"Ba": {"effective_coordination_number": 5.59, "oxygen_bond_angstrom": 2.713, "share_of_its_oxygens_on_Si": 0.5, "share_of_its_oxygens_on_Hf": 0.53}, "Ta": {"effective_coordination_number": 3.88, "oxygen_bond_angstrom": 1.846, "share_of_its_oxygens_on_Si": 0.25, "share_of_its_oxygens_on_Hf": 0.38}}, "Si_O_Si_bridges": 42, "oxygens_on_one_Si": 11, "O_O_bonds": 0}, "structure_from_the_learned_potentials": {"cell_angstrom": [10.5, 10.5, 30.0], "elements": "O Si O O Si O O O Si O O O Si Si O O Si O O Si Si Si O O O O O O O Si Si O O Si O Si Si O Si O O O O O O O Si O O Si O Si O Si O Si O O O Si O O O Si O O Si Si O O O O O O Hf O O Hf O Hf O Hf O O Hf O O O O O O Hf O O Hf Hf O O Hf O Hf O O O O O O Hf Hf Hf O Hf O Hf Hf O Hf O O O O Hf O O O Hf Hf O O Hf O O O Hf O O Hf O O O Hf O O O O O O Ba O O Ba Ba O Ba O Ta O O O Ta O Ba Ba", "tags": "1110100111100111100000000110110111001101000010001111101001101001000010112221222212112121221121211111221121111122211211221122122112221211122212211111111111111111111", "positions_angstrom": [[0.682, 7.54, 15.923], [10.127, 7.836, 14.717], [5.933, 6.098, 9.338], [5.727, 4.44, 7.467], [5.221, 8.59, 11.563], [9.86, 3.636, 6.067], [4.069, 10.345, 7.806], [7.395, 6.398, 16.691], [2.028, 1.5, 11.097], [7.074, 3.975, 9.965], [4.05, 9.117, 12.597], [3.89, 1.062, 5.463], [5.192, 7.603, 6.251], [5.934, 1.137, 11.114], [0.754, 4.687, 9.834], [3.187, 5.813, 9.404], [1.542, 6.036, 9.435], [2.062, 2.992, 5.816], [9.553, 6.292, 6.225], [6.739, 4.906, 8.624], [4.602, 10.347, 6.26], [10.162, 10.208, 6.693], [0.714, 2.523, 8.003], [4.682, 3.587, 5.379], [3.867, 2.398, 7.722], [9.255, 9.17, 14.768], [2.014, 0.607, 12.368], [0.279, 1.008, 5.896], [8.883, 2.253, 9.148], [8.852, 8.991, 9.343], [3.622, 2.554, 6.102], [1.196, 7.103, 10.627], [6.02, 10.011, 11.295], [8.253, 5.526, 15.609], [6.201, 0.14, 6.428], [4.479, 6.776, 9.095], [1.132, 6.799, 12.256], [0.522, 1.296, 10.407], [4.22, 1.172, 8.748], [3.057, 1.208, 9.882], [7.399, 4.626, 5.491], [4.439, 8.884, 5.553], [8.222, 4.952, 7.938], [5.248, 6.187, 5.456], [5.635, 1.34, 9.483], [1.017, 6.368, 7.932], [5.783, 4.693, 5.874], [9.318, 7.638, 8.561], [0.663, 5.244, 12.412], [0.521, 4.063, 11.323], [4.496, 7.984, 10.192], [3.242, 8.223, 13.687], [2.16, 9.098, 14.481], [8.778, 4.847, 6.391], [4.96, 2.006, 12.005], [7.301, 9.563, 6.931], [8.658, 9.953, 6.152], [1.852, 3.115, 11.511], [8.99, 6.613, 14.665], [10.303, 7.266, 7.316], [7.49, 1.744, 11.329], [10.142, 0.188, 8.247], [4.367, 7.405, 7.622], [8.217, 2.906, 10.472], [7.586, 9.566, 8.533], [0.325, 8.695, 6.663], [10.347, 1.604, 9.014], [0.586, 2.57, 6.388], [9.487, 3.475, 11.361], [6.732, 8.081, 6.528], [9.213, 9.359, 10.769], [6.073, 7.485, 12.314], [8.702, 9.404, 22.607], [5.203, 6.682, 22.806], [1.704, 8.156, 24.192], [6.842, 5.457, 20.924], [3.445, 1.76, 24.615], [10.45, 0.319, 23.085], [5.196, 4.152, 22.609], [10.45, 5.568, 23.092], [8.297, 4.985, 18.772], [5.205, 8.155, 24.196], [3.64, 6.427, 17.184], [10.497, 0.121, 20.978], [6.951, 0.318, 23.093], [9.279, 2.5, 19.692], [6.949, 1.757, 24.621], [3.412, 0.146, 20.913], [10.453, 9.451, 24.559], [1.701, 6.681, 22.804], [5.568, 3.736, 16.954], [8.504, 4.063, 20.488], [1.699, 1.432, 22.8], [0.502, 2.426, 14.396], [8.697, 2.904, 24.196], [1.708, 9.151, 20.446], [9.021, 10.295, 18.77], [3.328, 9.965, 16.917], [6.868, 6.386, 18.733], [3.217, 2.264, 16.988], [1.697, 2.904, 24.193], [6.956, 9.451, 24.569], [3.446, 5.245, 21.006], [4.42, 3.598, 14.317], [3.452, 7.012, 24.615], [8.092, 7.724, 19.414], [3.996, 2.99, 19.334], [5.256, 4.016, 20.525], [0.011, 1.126, 19.081], [3.561, 4.216, 17.508], [10.449, 1.757, 24.617], [3.451, 5.568, 23.09], [8.702, 6.682, 22.805], [2.697, 8.176, 16.472], [3.268, 1.029, 18.542], [8.7, 1.435, 22.803], [1.747, 4.047, 20.488], [2.161, 5.079, 18.844], [3.455, 9.454, 24.567], [10.454, 7.009, 24.62], [6.805, 2.858, 20.411], [8.84, 9.242, 20.446], [5.208, 9.402, 22.61], [5.201, 1.431, 22.807], [5.094, 5.257, 18.92], [8.704, 8.155, 24.193], [6.95, 5.567, 23.094], [10.468, 4.941, 20.842], [5.368, 7.828, 19.209], [3.45, 0.318, 23.09], [6.94, 4.2, 24.57], [1.707, 9.403, 22.606], [1.613, 10.384, 18.843], [5.197, 2.906, 24.195], [6.965, 10.166, 20.924], [0.045, 8.074, 20.487], [5.086, 9.462, 20.446], [8.691, 4.154, 22.612], [6.954, 7.008, 24.621], [1.697, 4.153, 22.61], [3.582, 6.726, 19.3], [10.442, 4.2, 24.566], [3.446, 4.203, 24.567], [4.156, 7.708, 14.914], [0.188, 7.752, 13.125], [2.117, 7.933, 18.576], [0.054, 1.952, 17.187], [10.381, 6.585, 18.335], [2.651, 6.908, 12.833], [1.871, 4.331, 16.25], [3.244, 1.049, 14.603], [10.009, 0.246, 12.945], [5.058, 0.229, 18.896], [6.698, 8.364, 14.662], [9.387, 4.518, 16.183], [0.371, 3.299, 15.973], [7.277, 4.618, 14.655], [1.61, 2.294, 19.689], [3.413, 8.081, 20.812], [5.971, 3.309, 15.227], [6.395, 1.542, 15.273], [4.524, 4.578, 12.051], [7.117, 1.476, 18.228]]}, "structure_after_r2SCAN": {"cell_angstrom": [10.5, 10.5, 30.0], "elements": "O Si O O Si O O O Si O O O Si Si O O Si O O Si Si Si O O O O O O O Si Si O O Si O Si Si O Si O O O O O O O Si O O Si O Si O Si O Si O O O Si O O O Si O O Si Si O O O O O O Hf O O Hf O Hf O Hf O O Hf O O O O O O Hf O O Hf Hf O O Hf O Hf O O O O O O Hf Hf Hf O Hf O Hf Hf O Hf O O O O Hf O O O Hf Hf O O Hf O O O Hf O O Hf O O O Hf O O O O O O Ba O O Ba Ba O Ba O Ta O O O Ta O Ba Ba", "tags": "1110100111100111100000000110110111001101000010001111101001101001000010112221222212112121221121211111221121111122211211221122122112221211122212211111111111111111111", "positions_angstrom": [[0.532, 7.127, 15.784], [9.948, 7.499, 14.641], [5.953, 6.124, 9.304], [5.727, 4.44, 7.467], [5.228, 8.55, 11.585], [9.86, 3.636, 6.067], [4.069, 10.345, 7.806], [7.18, 6.007, 16.522], [2.02, 1.413, 11.097], [7.063, 3.95, 9.937], [4.065, 8.989, 12.669], [3.89, 1.062, 5.463], [5.192, 7.603, 6.251], [5.936, 1.132, 11.11], [0.841, 4.577, 9.815], [3.191, 5.81, 9.378], [1.544, 5.97, 9.418], [2.062, 2.992, 5.816], [9.553, 6.292, 6.225], [6.739, 4.906, 8.624], [4.602, 10.347, 6.26], [10.162, 10.208, 6.693], [0.714, 2.523, 8.003], [4.682, 3.587, 5.379], [3.867, 2.398, 7.722], [9.126, 8.857, 14.783], [2.027, 0.416, 12.286], [0.279, 1.008, 5.896], [8.871, 2.235, 9.098], [8.823, 8.962, 9.355], [3.622, 2.554, 6.102], [1.095, 7.022, 10.579], [5.956, 10.006, 11.315], [8.034, 5.182, 15.408], [6.201, 0.14, 6.428], [4.479, 6.776, 9.095], [1.061, 6.673, 12.192], [0.506, 1.264, 10.4], [4.22, 1.172, 8.748], [3.051, 1.185, 9.865], [7.399, 4.626, 5.491], [4.439, 8.884, 5.553], [8.222, 4.952, 7.938], [5.248, 6.187, 5.456], [5.636, 1.316, 9.471], [1.017, 6.368, 7.932], [5.783, 4.693, 5.874], [9.318, 7.638, 8.561], [0.638, 5.126, 12.385], [0.536, 3.951, 11.3], [4.492, 7.976, 10.199], [3.205, 7.995, 13.631], [2.062, 8.791, 14.405], [8.778, 4.847, 6.391], [5.011, 2.064, 11.986], [7.301, 9.563, 6.931], [8.658, 9.953, 6.152], [1.845, 3.002, 11.554], [8.793, 6.301, 14.51], [10.303, 7.266, 7.316], [7.505, 1.688, 11.277], [10.142, 0.188, 8.247], [4.367, 7.405, 7.622], [8.205, 2.87, 10.435], [7.586, 9.566, 8.533], [0.325, 8.695, 6.663], [10.347, 1.604, 9.014], [0.586, 2.57, 6.388], [9.478, 3.449, 11.289], [6.732, 8.081, 6.528], [9.165, 9.299, 10.789], [6.097, 7.43, 12.292], [8.467, 8.873, 22.452], [4.968, 6.15, 22.651], [1.468, 7.624, 24.036], [6.618, 4.965, 20.75], [3.209, 1.228, 24.46], [10.214, -0.212, 22.93], [4.961, 3.621, 22.454], [10.214, 5.037, 22.937], [8.075, 4.487, 18.6], [4.97, 7.624, 24.041], [3.45, 5.955, 17.022], [10.264, -0.373, 20.794], [6.715, -0.214, 22.938], [9.066, 2.022, 19.497], [6.713, 1.226, 24.466], [3.174, -0.358, 20.737], [10.218, 8.919, 24.404], [1.465, 6.15, 22.649], [5.499, 3.223, 16.874], [8.292, 3.569, 20.33], [1.464, 0.9, 22.644], [0.258, 2.14, 14.188], [8.462, 2.373, 24.041], [1.48, 8.665, 20.289], [8.793, 9.815, 18.59], [3.212, 9.489, 16.835], [6.658, 5.892, 18.586], [3.04, 1.792, 16.889], [1.462, 2.372, 24.038], [6.721, 8.92, 24.414], [3.225, 4.744, 20.85], [4.224, 3.299, 14.412], [3.217, 6.48, 24.46], [7.89, 7.24, 19.216], [3.804, 2.491, 19.203], [5.045, 3.526, 20.386], [-0.206, 0.639, 18.888], [3.396, 3.745, 17.359], [10.214, 1.225, 24.462], [3.215, 5.037, 22.935], [8.466, 6.15, 22.65], [2.532, 7.727, 16.386], [3.071, 0.55, 18.462], [8.464, 0.903, 22.648], [1.523, 3.553, 20.337], [1.973, 4.573, 18.686], [3.22, 8.922, 24.412], [10.219, 6.478, 24.465], [6.597, 2.37, 20.29], [8.618, 8.758, 20.279], [4.973, 8.871, 22.455], [4.965, 0.899, 22.652], [4.868, 4.765, 18.76], [8.468, 7.624, 24.038], [6.714, 5.035, 22.939], [10.246, 4.443, 20.67], [5.155, 7.337, 19.057], [3.214, -0.214, 22.934], [6.705, 3.668, 24.415], [1.471, 8.871, 22.451], [1.396, 9.9, 18.668], [4.962, 2.374, 24.04], [6.746, 9.648, 20.766], [-0.177, 7.584, 20.315], [4.87, 8.956, 20.299], [8.456, 3.623, 22.457], [6.719, 6.476, 24.466], [1.462, 3.621, 22.455], [3.374, 6.233, 19.17], [10.207, 3.668, 24.411], [3.21, 3.671, 24.412], [4.075, 7.333, 14.806], [0.063, 7.557, 13.065], [1.915, 7.446, 18.426], [-0.162, 1.513, 16.984], [10.179, 6.08, 18.204], [2.616, 6.781, 12.661], [1.667, 3.864, 16.128], [3.212, 0.674, 14.582], [10.042, -0.066, 12.976], [4.869, -0.252, 18.784], [6.573, 8.266, 14.81], [9.156, 4.152, 15.976], [0.136, 2.91, 15.814], [7.04, 4.282, 14.445], [1.391, 1.804, 19.53], [3.186, 7.578, 20.669], [5.841, 2.879, 15.124], [6.16, 1.073, 15.072], [4.611, 4.652, 12.315], [6.891, 1.02, 18.133]]}, "run_times": ["melt and quench of 2 cells with the learned potential PET-MAD, 64 runs (163 atoms): 2,052 to 5,131 s each on 4 vCPUs (AMD EPYC, Intel Xeon).", "r²SCAN relaxation, 128 runs (163 atoms): 124 to 1,197 s each on 16 vCPUs (AMD EPYC, Intel Xeon).", "HSE06 single point, 4 runs (163 atoms): 412 to 1,347 s each on 16 vCPUs (AMD EPYC, Intel Xeon)."]}